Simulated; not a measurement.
{"formula": "Sc6WSb2", "space_group": "P-62m", "property": "relaxed structure and formation energy", "method": {"name": "r²SCAN", "program": "dft", "known_error": "On compounds other than oxides and halides in our tests, it missed measured formation enthalpies by 0.06 eV per atom and volumes by 1.6% on average. Its competing phases and elements may have used any of our builds. Put on one zero, their energies agreed within 0.13 meV per atom in nine of ten, but about one magnetic run in fifty ended in another state."}, "notes": ["A learned potential took the relaxation's first steps, and DFT finished it. No distortion of lower symmetry was looked for, except any that an order of spins or orbitals brings, so the crystal may be unstable against one.", "The values with spin–orbit coupling rest on a further run, with no atom moved. All the others leave it out.", "The hull is built from a list of measured and predicted phases of these elements, in the same method. Most of those were relaxed by a learned potential and then loosely by DFT, which in a few left the potential's cell as it was.", "In our tests the cohesive energies of 22 transition metals missed by 0.4 eV per atom on average, and a compound carries its elements' errors in proportion.", "The states at the Fermi level are averaged over about 0.1 eV.", "A label such as Sc1 counts that element's sites, in the structure's order.", "Our list of phases has no other structure of this formula, so none was compared."], "structure": {"cell": {"a": 7.604, "c": 4.123}, "sites": [["Sc", "3f", 0.3949, 0, 0], ["Sc", "3g", 0.7623, 0, 0.5], ["W", "1a", 0, 0, 0], ["Sb", "2d", "1/3", "2/3", 0.5]], "relaxed_in": "r²SCAN", "before_relaxation": {"source": "a calculated one from the Alexandria database", "space_group": "P-62m", "cell": {"a": 7.625, "c": 4.119}, "sites": [["Sc", "3f", 0.3942, 0, 0], ["Sc", "3g", 0.7617, 0, 0.5], ["W", "1a", 0, 0, 0], ["Sb", "2d", "1/3", "2/3", 0.5]]}}, "values": {"formation_energy_eV_per_atom": -0.566, "energy_above_hull_meV_per_atom": 33, "cohesive_energy_eV_per_atom": 4.7, "band_gap_eV": 0.0, "states_at_fermi_level_per_eV_per_atom": 0.37, "unenhanced_sommerfeld_coefficient_mJ_per_K2_per_mol_of_atoms": 0.87, "density_g_per_cm3": 5.61, "volume_Å3_per_atom": 22.94, "magnetic_order": "none", "formation_energy_with_spin_orbit_eV_per_atom": -0.561, "band_gap_with_spin_orbit_eV": 0.0, "states_at_fermi_level_with_spin_orbit_per_eV_per_atom": 0.37, "dimensions_of_bonding": 3, "is_polar": false, "nearest_neighbours_Å": {"Sc–W": 2.74, "Sc–Sb": 2.97}, "neighbours": {"Sc1": "1 W at 3.00 Å, 4 Sb at 3.12 Å and 6 Sc (4 at 3.33 and 2 at 3.47 Å)", "Sc2": "2 W at 2.74 Å, 2 Sb at 2.97 Å and 8 Sc (2 at 3.13, 4 at 3.33 and 2 at 3.47 Å)", "W": "9 Sc (6 at 2.74 and 3 at 3.00 Å) [tricapped trigonal prism]", "Sb": "9 Sc (3 at 2.97 and 6 at 3.12 Å)"}, "lowest_mixture_of_other_formulas": [{"formula": "Sc2Sb", "space_group": "P4/nmm", "share_of_atoms": 0.667, "formation_energy_eV_per_atom": -0.899, "structure_is_from": "the Materials Project"}, {"formula": "Sc", "share_of_atoms": 0.222}, {"formula": "W", "share_of_atoms": 0.111}], "energy_above_that_mixture_meV_per_atom": 33}, "notes_on_the_results": {"notes": ["The formation energy is relative to hcp Sc (ferromagnetic in r²SCAN, unlike the real metal; the moments lower that metal by about 40 meV per Sc atom), bcc W and rhombohedral Sb.", "No lower state came from starting with parallel or opposed spins. The first, coarse run had moments, which died in the relaxation."]}, "run_times": {"relaxation_and_ground_state": ["The learned potential PET-MAD, first guess at the structure, which DFT may not use (9 atoms): 15 s on 4 vCPUs (AMD EPYC).", "r²SCAN single point, 9 runs (9 atoms): from 10 s (250 k-points, light settings) to 26 s (54 k-points, spin-polarised) on 4 vCPUs (AMD EPYC), summing to 2.6 min.", "r²SCAN single point, 3 runs (18 atoms, spin-polarised, light settings): from 17 s (5×5×5 k-mesh) to 34 s (162 k-points) on 16 vCPUs (AMD EPYC), summing to 80 s.", "r²SCAN relaxation, 2 runs (9 atoms, 225 k-points, spin-polarised, 5 steps): 16 to 20 s each on 16 vCPUs (AMD EPYC).", "r²SCAN single point with band energies (9 atoms, 250 k-points, bands at 120 k-points): 11 s on 16 vCPUs (AMD EPYC).", "r²SCAN single point with density of states (9 atoms, 112 k-points, 896-point k-mesh for the density of states): 19 s on 4 vCPUs (AMD EPYC).", "r²SCAN+SOC single point with density of states (9 atoms, 112 k-points, 896-point k-mesh for the density of states): 22 s on 16 vCPUs (AMD EPYC).", "Together these used 52 vCPU-minutes."]}}